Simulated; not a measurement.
{"formula": "CaIn2", "space_group": "P6_3/mmc", "property": "Seebeck coefficient against doping and temperature", "of": {"carriers": "holes"}, "method": {"name": "Boltzmann equation at a constant relaxation time, on HSE06's bands with spin–orbit coupling, as our own script fitted them to its levels and r²SCAN's", "program": "The DFT code and BoltzTraP2 26.3.1", "known_error": "In our tests on five undoped semimetals at 300 K, it had the wrong sign in two, and missed the measured coefficients by 8 to 79 μV/K, while it gave another, Fe₂VAl, a false gap of about 1 eV. In later tests with the DFT code on ScAs and WSi₂, whose bands overlap by over 1 eV, it had the right signs, and missed their small coefficients by up to 7 μV/K. Our only test on a doped crystal whose bands overlap by over 0.1 eV in r²SCAN was Cu₃SbSe₄, which is really a semiconductor, and there it missed measured coefficients by up to 370 μV/K."}, "notes": ["Each mass is that of one parabolic band with as many holes and the same conductivity or Seebeck coefficient. Those are of the holes alone, and count the undoped crystal's own among them.", "The values without an axis are for grains of all orientations side by side.", "While one sign of carrier conducts, the coefficient depends on how the relaxation time changes with energy, and not on its length. The second set of values has scattering in proportion to the density of states, which in doped crystals missed measurements by more, nearly always falling short, and sometimes had the wrong sign. Among undoped semimetals it had the measured sign in CoSi, NbP, NbAs, TaAs and ScAs, but on r²SCAN's bands not in Fe₂VAl.", "Doping only moves the Fermi level in the static crystal's bands, which is crude at 10²¹ per cm³. Phonon drag and polarons are left out, and whether the crystal can be so doped or so heated isn't calculated."], "caution": "Some of these results are doubtful; see the notes after them.", "values": {"net_doping_per_cm3": [1e+18, 1e+19, 1e+20, 1e+21], "seebeck_coefficient_microvolt_per_K": {"300 K": [-12, -12, -11, 9], "600 K": [-24, -24, -21, 15], "900 K": [-33, -33, -30, 18]}, "seebeck_coefficient_with_scattering_by_density_of_states_microvolt_per_K": {"300 K": [1, 1, -1, 12], "600 K": [0, 0, -1, 12], "900 K": [-2, -2, -1, 10]}, "seebeck_coefficient_by_axis_microvolt_per_K": {"a": {"300 K": [-16, -16, -15, 7], "600 K": [-32, -31, -30, 9], "900 K": [-44, -44, -41, 7]}, "c": {"300 K": [7, 7, 7, 16], "600 K": [10, 10, 12, 29], "900 K": [12, 12, 16, 42]}}, "conductivity_over_relaxation_time_1e18_per_ohm_m_s": {"300 K": [94, 94, 91, 84], "600 K": [96, 96, 93, 87], "900 K": [100, 100, 97, 91]}, "conductivity_over_relaxation_time_by_axis_1e18_per_ohm_m_s": {"a": {"300 K": [110, 110, 110, 86], "600 K": [120, 120, 110, 90], "900 K": [120, 120, 120, 96]}, "c": {"300 K": [53, 53, 54, 79], "600 K": [55, 55, 56, 80], "900 K": [58, 58, 59, 83]}}, "undoped_seebeck_coefficient_microvolt_per_K": {"300 K": -12, "600 K": -24, "900 K": -33}, "undoped_seebeck_coefficient_with_scattering_by_density_of_states_microvolt_per_K": {"300 K": 2, "600 K": 0, "900 K": -2}, "undoped_seebeck_coefficient_by_axis_microvolt_per_K": {"a": {"300 K": -16, "600 K": -32, "900 K": -44}, "c": {"300 K": 7, "600 K": 10, "900 K": 12}}, "undoped_conductivity_over_relaxation_time_1e18_per_ohm_m_s": {"300 K": 94, "600 K": 96, "900 K": 100}, "undoped_conductivity_over_relaxation_time_by_axis_1e18_per_ohm_m_s": {"a": {"300 K": 110, "600 K": 120, "900 K": 120}, "c": {"300 K": 53, "600 K": 55, "900 K": 58}}, "undoped_carriers_of_each_sign_per_cm3": {"300 K": 4.2e+20, "600 K": 4.4e+20, "900 K": 4.8e+20}, "fermi_level_below_the_valence_band_top_eV": {"300 K": [0.7, 0.71, 0.73, 0.98], "600 K": [0.71, 0.71, 0.73, 0.98], "900 K": [0.72, 0.72, 0.74, 0.97]}, "conductivity_mass_in_electron_masses": {"300 K": [0.26, 0.26, 0.26, 0.35], "600 K": [0.26, 0.26, 0.27, 0.35], "900 K": [0.28, 0.28, 0.28, 0.36]}, "seebeck_mass_in_electron_masses": {"300 K": [0.32, 0.32, 0.32, 0.49], "600 K": [0.33, 0.33, 0.34, 0.48], "900 K": [0.35, 0.35, 0.36, 0.49]}, "highest_power_factor_over_relaxation_time_1e10_W_per_m_K2_s": {"300 K": 0.76, "600 K": 2.0, "900 K": 2.9}, "doping_at_that_power_factor_per_cm3": {"300 K": 1e+21, "600 K": 1e+21, "900 K": 1e+21}, "seebeck_coefficient_at_that_power_factor_microvolt_per_K": {"300 K": 9, "600 K": 15, "900 K": 18}, "overlap_of_these_bands_eV": 0.98}, "structure": {"cell": {"a": 4.899, "c": 7.804}, "sites": [["Ca", "2b", 0, 0, 0.25], ["In", "4f", "1/3", "2/3", 0.0498]], "relaxed_in": "r²SCAN", "starting_structure": "a calculated one from the Materials Project"}, "ground_state": {"method": "r²SCAN", "program": "dft", "energy_above_hull_meV_per_atom": 0, "magnetic_order": "none"}, "notes_on_the_results": {"notes": ["The bands are r²SCAN's, corrected by a fit to HSE06's own levels at 39 k-points. Near the edges the fit misses a point that is left out of it by about 7 meV, on average.", "The bands have an overlap of 0.98 eV, against an overlap of 0.92 eV in r²SCAN with spin–orbit coupling. A narrow gap or an overlap can change much with the method, and these results with it.", "Within 0.3 eV of their top, the valence bands have maxima at Γ (one valley) and at a point near k = (0.05, 0.01, 0) (3 valleys, 0.24 eV lower). Here k is in the reciprocal axes of the conventional cell. Valleys with a barrier of under 15 meV between them count as one.", "BoltzTraP2 interpolated the bands from 665 k-points that symmetry leaves distinct, and misses further points in and around the overlap by about 7 meV.", "If the real crystal has a gap, even HSE06 may leave it too narrow or closed, since the structure was relaxed without one, which can move the bonds that set it.", "The undoped crystal's own electrons and holes change the coefficient by 10 μV/K or more up to 10²⁰ per cm³ at 300 K, up to 10²¹ at 600 K and up to 10²¹ at 900 K, and the second set's often at heavier doping and lower temperature too. Those values, of which some even have their sign reversed, hang on the overlap, and on giving electrons and holes the same relaxation time.", "The undoped values hang on the overlap, and the coefficient above all on the assumption that electrons and holes have the same relaxation time. At 300 K the two sets disagree even in its sign, so the bands alone don't settle it.", "The highest power factor is sought among the dopings of 10¹⁷ to 10²¹ per cm³ that give the coefficient the carriers' own sign, and leave the Fermi level within 0.5 eV of the overlap. At 300, 600 and 900 K it is still rising at one of those limits. At 300, 600 and 900 K its coefficient is under 100 μV/K in size, so the carriers' own conduction of heat would leave a poor thermoelectric.", "The remaining notes are on the crystal's structure and ground state.", "Learned potentials relaxed some other structures of this formula and put them higher, and DFT didn't calculate them, so one may still be lower."]}, "run_times": {"this_property": ["r²SCAN+SOC single point with band energies, 10 runs (6 atoms, 486 k-points): from 11 s (bands at 7 k-points) to 27 s (bands at 122 k-points) on 16 vCPUs (AMD EPYC), summing to 3.1 min.", "Gaussian-process model of a hybrid's correction to the bands, 3 runs: 2 s each on 4 vCPUs (AMD EPYC), summing to 6 s.", "HSE06+SOC single point with band energies, 2 runs (6 atoms, 48 k-points, light settings): 4.0 min (bands at 13 k-points) and 5.8 min (bands at 18 k-points) on 16 vCPUs (AMD EPYC).", "BoltzTraP2, band interpolation and Boltzmann transport (6 atoms, 11 bands, 665 irreducible k-points): 33 s on 4 vCPUs (AMD EPYC).", "BoltzTraP2, band interpolation and search for valleys (6 atoms, 11 bands, 665 irreducible k-points): 27 s on 4 vCPUs (AMD EPYC).", "Together these used 3.5 vCPU-hours."]}}